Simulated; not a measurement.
{"property": "segregation of a dopant, solute or vacancy to a planar fault", "host": "Rh", "host_structure": "fcc", "fault": "intrinsic stacking fault on (1 1 1)", "guest": "Sc on a site of Rh", "series": ["Guests on sites of Rh at the intrinsic stacking fault on (1 1 1) in fcc Rh"], "definition": "A segregation energy is that of the cell with the guest at a site, less that with it at the reference, 12.1 Å from the fault's middle. A negative one means that the fault binds the guest.", "method": "r²SCAN, with plane waves and PAW, in a fixed periodic cell of 132 sites, in which the faults lie 24 Å apart and the guest 9.3 Å from its images. The learned potential PET-MAD, which knows no charge, relaxed 15 starts, with the guest or its neighbours pushed off each site. r²SCAN relaxed every atom, from each ideal site, keeping each start's symmetry. The plane waves faded out smoothly about a cutoff of 450 eV, with Gaussian smearing of 0.2 eV, and energies are taken to zero width. It was relaxed on 4×4×1 k-points, and its energy is on 7×7×2. The DFT code's search for lower electronic states ran on each final structure, on the coarser mesh, and included magnetic ones. PBEsol and RPBE repeated the main sites as single points on r²SCAN's structures, at 360 and 360 eV. The structures were scaled by 0.995 for PBEsol and 1.014 for RPBE, which brings the pure host to that functional's own volume. There is no spin–orbit coupling, and no vibration or temperature. Neighbours are listed out to 3.28 Å, or to 1.22 times the nearest one's distance if that is more.", "known_errors": "No segregation energy has been checked directly. The changes that they imply in an intrinsic fault's energy missed their check against four measured alloys of Cu and Ag, with 5 to 10% of solute: all fell, as measured, but the median error was 75% (8 mJ/m²), and the three of Cu fell too far. Wider or longer cells, or denser k-meshes, moved the energies of ten substitutional solutes in nonmagnetic elemental metals by 0.005 eV (5%) on average, and at most by 0.02. Larger cells weren't tried in compounds. A search with three times the starts and no symmetry changed one of 13 cases drawn at random, none of them an interstitial, by over 0.01 eV. That was Ni in TiN, by 0.06, which can leave its site in several directions. A metal's expansion is an estimate, corrected by the finer mesh's stress and a guessed stiffness, and can differ by 0.05 Å from its relaxed structure's.", "segregation_energy_on_the_site_nearest_the_fault's_middle_eV": {"r2SCAN": -0.219, "PBEsol": -0.212, "RPBE": -0.186}, "agreement": "The methods agree on the sign. They span 0.033, or 16% of their mean size.", "sites": [{"height_ang": -1.11, "segregation_energy_eV": {"r2SCAN": -0.219, "PBEsol": -0.212, "RPBE": -0.186}, "r2SCAN": {"without_the_guest": {"stacking": "hexagonal", "neighbours_ang": "9 Rh at 2.687, 3 Rh at 2.702", "bader_charge_e": -0.01}, "neighbours_ang": "3 Rh at 2.698, 6 Rh at 2.710, 3 Rh at 2.730", "move_off_the_site_ang": 0.04, "bader_charge_e": 1.56, "segregation_on_the_coarser_mesh_eV": -0.303}}, {"height_ang": -3.3, "segregation_energy_eV": {"r2SCAN": -0.138, "PBEsol": -0.117, "RPBE": -0.108}, "r2SCAN": {"without_the_guest": {"stacking": "cubic", "neighbours_ang": "6 Rh at 2.684, 6 Rh at 2.688", "bader_charge_e": 0.01}, "neighbours_ang": "9 Rh at 2.700, 3 Rh at 2.736", "move_off_the_site_ang": 0.03, "bader_charge_e": 1.57, "segregation_on_the_coarser_mesh_eV": -0.178}}, {"height_ang": -5.49, "segregation_energy_eV": {"r2SCAN": 0.03}, "r2SCAN": {"without_the_guest": {"stacking": "cubic", "neighbours_ang": "3 Rh at 2.683, 9 Rh at 2.688", "bader_charge_e": 0.0}, "neighbours_ang": "6 Rh at 2.702, 6 Rh at 2.716", "move_off_the_site_ang": 0.01, "bader_charge_e": 1.57, "segregation_on_the_coarser_mesh_eV": 0.009}}, {"height_ang": -9.88, "segregation_energy_eV": {"r2SCAN": -0.001}, "r2SCAN": {"without_the_guest": {"stacking": "cubic", "neighbours_ang": "12 Rh at 2.688", "bader_charge_e": 0.0}, "neighbours_ang": "6 Rh at 2.702, 6 Rh at 2.716", "move_off_the_site_ang": 0.0, "bader_charge_e": 1.57, "segregation_on_the_coarser_mesh_eV": -0.014}}, {"height_ang": 12.07, "role": "the reference", "stands_at_eV": 0.0, "r2SCAN": {"without_the_guest": {"stacking": "cubic", "neighbours_ang": "12 Rh at 2.688", "bader_charge_e": 0.0}, "neighbours_ang": "6 Rh at 2.702, 6 Rh at 2.716", "move_off_the_site_ang": 0.0, "bader_charge_e": 1.57}}], "change_in_the_fault's_energy_for_each_percent_of_those_sites_mJ_per_m2": {"about": "It's an estimate for dilute guests spread at random, with no segregation. One part sums the energies on the 6 atomic planes of Rh nearest the fault, and is uncertain by about 0.8, from the reference alone. The other is from the fault's own stress, as each per cent changes the lattice by +0.098%, taken as alike along all axes.", "r2SCAN": -18.3, "its_parts": {"from_the_sites": -16.8, "from_the_lattice": -1.5}}, "relaxation_volume_at_the_reference_from_the_cell's_pressure_r2SCAN_ang3": 4.0, "clean_fault_r2SCAN": {"energy_mJ_per_m2": 248, "expansion_along_the_normal_ang": 0.0, "volume_for_each_site_ang3": 13.73}, "perfect_crystal_r2SCAN": {"space_group": "Fm-3m (225)", "unstrained_cell_to_which_the_indices_refer": {"a_ang": 3.801, "b_ang": 3.801, "c_ang": 3.801, "alpha": 90.0, "beta": 90.0, "gamma": 90.0}, "bulk_modulus_at_fixed_shape_and_sites_GPa": 281}, "structures_r2SCAN": {"about": "The atoms are those nearest the guest, in Å from it, with z along the fault's normal.", "cell_ang": [[8.063, -4.655, 0.0], [0.0, 9.311, 0.0], [0.0, 0.0, 24.144]], "at_a_height_of_-1.11_ang": ["Sc 0.000 0.000 0.000", "Rh 1.375 0.794 2.182", "Rh 0.000 -1.587 2.182", "Rh -1.375 0.794 2.182", "Rh 1.352 2.348 -0.041", "Rh 2.709 -0.003 -0.041", "Rh -1.357 -2.345 -0.041", "Rh 1.357 -2.345 -0.041", "Rh -2.709 -0.003 -0.041", "Rh -1.352 2.348 -0.041", "Rh 1.351 0.780 -2.241", "Rh 0.000 -1.560 -2.241", "Rh -1.351 0.780 -2.241", "Rh -2.681 -1.548 2.168", "Rh 2.681 -1.548 2.168", "Rh 0.000 3.095 2.168", "Rh -2.677 -1.546 -2.227", "Rh 2.677 -1.546 -2.227", "Rh 0.000 3.091 -2.227", "Rh 0.000 0.000 4.348", "Rh 1.347 -3.881 2.174", "Rh -2.687 3.107 2.174", "Rh 4.031 2.327 -0.040", "Rh 0.000 -4.655 -0.040", "Rh -4.031 2.327 -0.040", "Rh 2.690 3.102 -2.235", "Rh 4.031 0.779 -2.235", "Rh -1.341 -3.880 -2.235", "Rh 1.341 -3.880 -2.235", "Rh -4.031 0.779 -2.235"], "at_the_reference": ["Sc 0.000 0.000 0.000", "Rh 1.351 2.340 0.000", "Rh 2.702 0.000 0.000", "Rh -1.351 -2.340 0.000", "Rh 1.351 -2.340 0.000", "Rh -2.702 0.000 0.000", "Rh -1.351 2.340 0.000", "Rh 1.355 0.782 -2.220", "Rh -1.355 -0.782 2.220", "Rh 1.355 -0.782 2.220", "Rh 0.000 -1.564 -2.220", "Rh 0.000 1.564 2.220", "Rh -1.355 0.782 -2.220", "Rh 2.678 1.546 2.189", "Rh -2.678 -1.546 -2.189", "Rh 0.000 -3.092 2.189", "Rh 2.678 -1.546 -2.189", "Rh -2.678 1.546 2.189", "Rh 0.000 3.092 -2.189", "Rh 4.032 2.328 0.000", "Rh 0.000 4.655 0.000", "Rh 4.032 -2.328 0.000", "Rh 2.692 -3.103 2.198", "Rh 1.342 -3.882 -2.198", "Rh -1.342 3.882 2.198", "Rh -2.692 3.103 -2.198", "Rh 1.344 0.776 4.396", "Rh -1.344 -0.776 -4.396", "Rh 0.000 -1.551 4.396", "Rh 1.344 -0.776 -4.396"]}, "run_times": ["r²SCAN relaxation of the perfect crystal, in the DFT code (1 atoms): 13 s on 8 vCPUs (AMD EPYC).", "r²SCAN relaxation of a fault, with single points of it and of the perfect crystal, in the DFT code (11 atoms): 267 s on 16 vCPUs (AMD EPYC).", "a search of a guest's sites and forms on the learned potential PET-MAD (132 atoms): 74 s on 16 vCPUs (AMD EPYC).", "r²SCAN runs of the wide cell without a guest, in the DFT code, 2 runs (132 atoms): 111 to 260 s each on 16 vCPUs (AMD EPYC).", "r²SCAN relaxation and single point of a guest at one site, in the DFT code, 5 runs (132 atoms): 1,809 to 2,084 s each on 16 vCPUs (AMD EPYC).", "PBEsol search for the perfect crystal's volume, in the DFT code (1 atoms): 7 s on 8 vCPUs (AMD EPYC).", "PBEsol single points on r²SCAN's structures, in the DFT code, 3 runs (132 atoms): 382 to 813 s each on 16 vCPUs (AMD EPYC, Intel Xeon).", "RPBE search for the perfect crystal's volume, in the DFT code (1 atoms): 8 s on 8 vCPUs (AMD EPYC).", "RPBE single points on r²SCAN's structures, in the DFT code, 3 runs (132 atoms): 414 to 884 s each on 16 vCPUs (AMD EPYC, Intel Xeon)."]}